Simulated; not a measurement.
{"formula": "La4Te3S", "space_group": "Cmmm", "property": "Bader charges", "method": {"name": "r²SCAN+rVV10, with Bader's analysis of the density", "program": "our DFT code", "known_error": "In our tests on over 100 crystals, our DFT code's and VASP's mean charges of an element differed by 0.01 e in the median, and by about 0.3 e at most, in perchlorates, where our DFT code's match a calculation with all the electrons."}, "notes": ["Sites are numbered by element in the order of the structure's list, and are given only where an element's atoms differ by 0.05 e or more.", "A Bader charge is not an oxidation state: in a salt it's usually smaller, and in an alloy it also counts how the atoms share the space.", "Our own script averages the atoms' charges, and gives any maximum of the density on a bond between two like atoms of a non-metal or metalloid to those atoms.", "Electrons between the atoms, as in an electride, count as an atom's unless the density has a maximum there.", "The values leave out spin–orbit coupling."], "caution": "The crystal's structure or ground state is in some doubt; see the notes after the results.", "structure": {"cell": {"a": 9.01, "b": 12.663, "c": 4.441}, "sites": [["La", "4g", 0.2197, 0, 0], ["La", "4j", 0, 0.2318, 0.5], ["Te", "2c", 0.5, 0, 0.5], ["Te", "4e", 0.25, 0.25, 0], ["S", "2d", 0, 0, 0.5]], "relaxed_in": "r²SCAN+rVV10", "starting_structure": "a calculated one from the Alexandria database"}, "values": {"mean_charges_e": {"La": 1.49, "Te": -1.43, "S": -1.67}, "charges_of_unlike_sites_e": {"Te1": -1.36, "Te2": -1.46}, "mean_basin_volumes_Å3": {"La": 24.5, "Te": 41.9, "S": 29.7}}, "ground_state": {"method": "r²SCAN+rVV10", "program": "our DFT code", "energy_above_hull_meV_per_atom": 27, "magnetic_order": "none"}, "notes_on_the_results": {"notes": ["The remaining notes are on the crystal's structure and ground state.", "Another structure of this formula, one from Alexandria in space group R-3m, lies 11 meV per atom below the crystal."]}, "run_times": {"this_property": ["Our DFT code, r²SCAN+rVV10 single point with Bader charges (8 atoms, 336 k-points): 36 s on 4 vCPUs (AMD EPYC)."]}}